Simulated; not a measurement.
{"formula": "CuAuSbTe", "space_group": "R-3m", "property": "Bader charges", "method": {"name": "r²SCAN, with Bader's analysis of the density", "program": "our DFT code", "known_error": "In our tests on over 100 crystals, our DFT code's and VASP's mean charges of an element differed by 0.01 e in the median, and by about 0.3 e at most, in perchlorates, where our DFT code's match a calculation with all the electrons."}, "notes": ["A Bader charge is not an oxidation state: in a salt it's usually smaller, and in an alloy it also counts how the atoms share the space.", "Our own script averages the atoms' charges, and gives any maximum of the density on a bond between two like atoms of a non-metal or metalloid to those atoms.", "Electrons between the atoms, as in an electride, count as an atom's unless the density has a maximum there.", "The values leave out spin–orbit coupling."], "structure": {"cell": {"a": 4.102, "c": 39.198}, "sites": [["Cu", "6c", 0, 0, 0.1849], ["Au", "6c", 0, 0, 0.3122], ["Sb", "6c", 0, 0, 0.3881], ["Te", "6c", 0, 0, 0.1197]], "relaxed_in": "r²SCAN", "starting_structure": "a calculated one from the Alexandria database"}, "values": {"mean_charges_e": {"Cu": 0.22, "Au": -0.5, "Sb": 0.61, "Te": -0.32}, "mean_basin_volumes_Å3": {"Cu": 14.8, "Au": 23.9, "Sb": 25.2, "Te": 31.2}}, "ground_state": {"method": "r²SCAN", "program": "our DFT code", "energy_above_hull_meV_per_atom": 105, "magnetic_order": "none"}, "run_times": {"this_property": ["Our DFT code, r²SCAN single point with Bader charges (8 atoms, 432 k-points): 29 s on 4 vCPUs (Intel Xeon)."]}}